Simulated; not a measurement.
{"formula": "Y3Au2In9", "space_group": "Immm", "property": "electric field gradients and quadrupole couplings", "method": {"name": "r²SCAN", "program": "dft", "known_error": "These runs use's own PAW data, which differ from the ground state's."}, "notes": ["The gradients are for atoms at rest. Vzz is the tensor's principal value of largest size. A coupling is the size of eQVzz/h, for the isotope's tabulated quadrupole moment Q (Stone, IAEA, INDC(NDS)-0833, 2021). A site's number counts its element's sites in the structure's order.", "Spin–orbit coupling is left out, which can move the gradients at and beside Au and In. In our tests it moved some heavy elements' by next to nothing, and Bi's in Bi₂Se₃ by over half."], "caution": "Some of these results are doubtful; see the notes after them.", "structure": {"cell": {"a": 4.521, "b": 11.507, "c": 12.956}, "sites": [["Y", "2a", 0, 0, 0], ["Y", "4i", 0, 0, 0.3193], ["Au", "4h", 0, 0.1883, 0.5], ["In", "2d", 0.5, 0, 0.5], ["In", "8l", 0, 0.284, 0.1367], ["In", "8l", 0, 0.3771, 0.3488]], "relaxed_in": "r²SCAN", "starting_structure": "a guess, made by putting other elements into a known structure and scaling its cell"}, "values": {"sites": {"Y1": {"Vzz_1e21_V_per_m2": 5.85, "asymmetry": 0.28}, "Y2": {"Vzz_1e21_V_per_m2": -3.07, "asymmetry": 0.59}, "Au": {"Vzz_1e21_V_per_m2": 4.97, "asymmetry": 0.86, "Vzz_axis": "along b", "isotope": "197Au", "quadrupole_coupling_size_MHz": 65.7, "highest_NQR_line_MHz": 36.7}, "In1": {"Vzz_1e21_V_per_m2": -15.1, "asymmetry": 0.57, "isotope": "115In", "quadrupole_coupling_size_MHz": 282, "highest_NQR_line_MHz": 45.7}, "In2": {"Vzz_1e21_V_per_m2": 7.05, "asymmetry": 0.21, "isotope": "115In", "quadrupole_coupling_size_MHz": 132, "highest_NQR_line_MHz": 21.8}, "In3": {"Vzz_1e21_V_per_m2": 5.34, "asymmetry": 0.43, "isotope": "115In", "quadrupole_coupling_size_MHz": 99.8, "highest_NQR_line_MHz": 16.4}}}, "ground_state": {"method": "r²SCAN", "program": "dft", "energy_above_hull_meV_per_atom": 100, "magnetic_order": "none"}, "notes_on_the_results": {"notes": ["By Löwdin's projections in the DFT code, Au's d orbitals hold 9.61 electrons, and dxy + dx²−y² − (dxz + dyz)/2 − dz² is −0.02, with z along the axis of Vzz. These counts move charge from anions to cations, so they compare only between sites with like neighbours, and to about 0.03 electron. A positive imbalance makes Vzz more positive, but uneven p orbitals, which aren't counted, often outweigh it.", "The gradient at Au is less sure than the known error says. Those of linear gold(I) were 11 to 38% too small, and those of square-planar gold(III) up to 1.9 mm/s off, most of all where the measured one is near zero.", "At Y1, Y2, In1, In2 and In3, a coarser mesh of k-points may change the gradient by up to a quarter, or by 0.04 × 10²¹ V/m² where it is small.", "Where the asymmetry is near 1, Vzz's sign and axis say little."]}, "run_times": {"this_property": ["r²SCAN single point with electric field gradients (14 atoms, 576 k-points): 2.3 min on 4 vCPUs (Intel Xeon).", "r²SCAN single point with electric field gradients on a coarser k-mesh as a check (14 atoms, 288 k-points): 1.8 min on 4 vCPUs (Intel Xeon).", "r²SCAN single point (14 atoms, 288 k-points): 11 s on 16 vCPUs (AMD EPYC).", "Together these used 19 vCPU-minutes."]}}